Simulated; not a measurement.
{"formula": "Gd3Ru", "space_group": "Pnma", "property": "orbital make-up of the electronic states", "method": {"name": "r²SCAN, with Löwdin's projections of the states", "program": "our DFT code", "known_error": "In our tests on 61 crystals, our DFT code and VASP agreed within 0.05 eV on a centre and 1 point on a share nine times in ten, but another choice of orbitals often changes a share by 10 to 60% of itself, and typically moves a centre by 0.1 eV, or by 0.3 for an early metal's d and 0.7 for a metal's p."}, "notes": ["Our DFT code projects the states on free atoms' orbitals, made orthogonal by Löwdin's method, and our own script averages over energy, so counts and shares are approximate.", "A shell's centre is the mean energy of the middle 80% of its filled states, over all its element's atoms, and its marks are the means around their 10% and 90% points. Its count includes its share of the bonds, so a formally empty shell has one too.", "r²SCAN puts Gd's filled 4f states about 3 eV too high, and its empty ones too low.", "Energies are from the Fermi level, and states are counted down to −12 eV, or −17 for Gd 5d. A shell may have gaps between its marks, so its centre is a mean and needn't be a level. Weight in a distant band can pull a mark far out, and the centre too.", "Densities of states are of both spins, and are converged to about 5%, except beside narrow peaks and in dips. Those at the Fermi level are averaged over about 0.1 eV, so beside a steep edge they take in its tail.", "The rest of the states lies in shells that aren't named, such as most elements' outer s, or in no orbital, as between the atoms. Most metals' empty p shells aren't projected on, so their neighbours' counts and shares take in part of that weight.", "The d shell of Gd is wide enough to take in part of the neighbours' states, so its weight in the filled states and at the Fermi level can be too high.", "These states are calculated without spin–orbit coupling, which would split Gd 4f.", "The remaining notes are on the crystal's structure and ground state.", "r²SCAN can give a metal moments that are too large, or that the real one lacks, and can choose the wrong order."], "caution": "The crystal's structure or ground state is in some doubt; see the notes after the results.", "values": {"filled_shells": {"Gd 5d": {"electrons_per_atom": 2.1, "centre_eV": -1.62, "lower_mark_eV": -2.9, "upper_mark_eV": -0.3}, "Gd 4f": {"electrons_per_atom": 7.0, "centre_eV": -5.31, "lower_mark_eV": -5.4, "upper_mark_eV": -5.2}, "Ru 4d": {"electrons_per_atom": 7.5, "centre_eV": -2.04, "lower_mark_eV": -2.7, "upper_mark_eV": -1.2}}, "states_at_the_fermi_level_per_eV_per_atom": 0.78, "mean_states_per_eV_per_atom_in_ranges_from_the_fermi_level": {"−1.5 to 0 eV": 0.76, "−0.3 to 0 eV": 0.82, "0 to 0.3 eV": 0.83, "0 to 1.5 eV": 1.26}, "shares_at_the_fermi_level_percent": {"Gd 5d": 71, "Ru 4d": 12, "Gd 4f": 2, "the rest": 14}, "states_at_the_fermi_level_per_eV_per_atom_of_its_element": {"Gd 5d": 0.74, "Gd 4f": 0.025, "Ru 4d": 0.39}}, "structure": {"cell": {"a": 7.227, "b": 9.575, "c": 6.329}, "sites": [["Gd", "4c", 0.0453, 0.25, 0.1429], ["Gd", "8d", 0.1716, 0.0671, 0.6701], ["Ru", "4c", 0.3801, 0.25, 0.9461]], "relaxed_in": "r²SCAN", "starting_structure": "a calculated one from the Open Quantum Materials Database"}, "ground_state": {"method": "r²SCAN", "program": "our DFT code", "energy_above_hull_meV_per_atom": 0, "magnetic_order": "ferromagnetic", "kind_of_order_is_decided_in_this_method": false}, "notes_on_the_results": {"notes": ["Within 1.5 eV of the Fermi level the density of states, per eV and atom and averaged over about 0.1 eV, is highest (2.56) at the upper end of that range. Within 1.5 eV of the Fermi level it is lowest (0.65) at −1.30 eV.", "The remaining notes are on the crystal's structure and ground state.", "The magnetic order is undecided, since the lowest states are too close to rank with confidence."]}, "run_times": {"this_property": ["Our DFT code, r²SCAN single point with density of states (16 atoms, 120 k-points, 693-point k-mesh for the density of states, spin-polarised): 3.1 min on 16 vCPUs (AMD EPYC)."]}}